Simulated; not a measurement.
{"material": "amorphous Ge₁₃Ga₇Te₈₀", "nominal_atomic_percent": {"Ga": 7.0, "Ge": 13.0, "Te": 80.0}, "how_its_cells_were_made": "A learned potential (a NEP) cooled 6 melts of about 100 atoms (starting temperature 1200 K) at 0.7 K/ps, under 0.3 GPa, and another, PET-MAD, annealed them. VASP, in r²SCAN+rVV10 without spin, then relaxed each glass's atoms and volume at 0 K. The melts were cooled under a load, which was chosen to bring six trial glasses near their measured densities. So fast a quench leaves more disorder than a real glass has, and the composition may really crystallise or unmix.", "cell": "Number 2 of 6. One cell's values scatter about the glass's.", "atoms_in_the_cell": {"Ga": 8, "Ge": 13, "Te": 81}, "structure": {"method": "A learned potential's quench, last relaxed in r²SCAN+rVV10 by our DFT code.", "cubic_cell_side_angstrom": 15.261, "positions_angstrom": {"Ga": [[10.26, 11.35, 14.37], [2.2, 2.95, 0.64], [7.87, 8.08, 13.57], [5.54, 0.9, 0.7], [8.61, 9.06, 1.68], [6.88, 10.25, 10.77], [3.19, 13.07, 10.21], [5.72, 0.26, 11.89]], "Ge": [[5.55, 2.33, 6.73], [0.46, 7.24, 7.16], [11.61, 7.42, 7.0], [1.33, 9.74, 15.04], [9.01, 2.25, 8.14], [1.84, 9.36, 4.01], [13.57, 6.08, 7.75], [14.2, 0.99, 2.37], [4.06, 10.42, 4.69], [13.44, 13.57, 13.32], [4.5, 14.24, 3.8], [8.3, 5.39, 6.3], [12.22, 2.47, 9.32]], "Te": [[4.74, 3.14, 4.4], [6.26, 10.24, 13.36], [1.42, 4.38, 9.31], [13.76, 3.52, 7.42], [15.1, 13.84, 2.23], [13.66, 1.73, 11.38], [6.8, 14.94, 2.71], [0.23, 10.21, 2.1], [3.94, 4.46, 10.49], [5.18, 8.75, 6.35], [6.36, 14.32, 14.17], [13.28, 4.56, 2.19], [1.22, 3.5, 13.49], [13.61, 6.95, 10.2], [10.42, 13.9, 4.09], [5.79, 7.98, 9.98], [8.24, 12.07, 4.59], [5.63, 12.22, 9.39], [10.08, 2.42, 1.58], [7.18, 14.51, 9.97], [1.55, 1.85, 7.99], [2.92, 0.97, 4.45], [9.46, 10.3, 10.49], [9.02, 15.02, 14.21], [3.16, 15.13, 11.77], [0.56, 3.09, 2.8], [10.42, 5.26, 1.27], [2.48, 6.86, 3.57], [3.03, 0.52, 0.39], [14.35, 12.39, 11.08], [3.42, 9.65, 8.31], [3.63, 12.7, 1.83], [11.74, 14.72, 11.64], [10.48, 8.82, 13.59], [0.8, 13.79, 4.82], [7.07, 7.25, 0.59], [12.48, 1.1, 4.32], [0.09, 14.78, 9.62], [15.03, 0.14, 14.17], [8.76, 11.63, 7.25], [11.46, 7.63, 4.41], [14.86, 8.79, 13.36], [12.07, 11.7, 4.34], [6.43, 3.32, 0.38], [1.23, 7.97, 9.56], [11.61, 11.68, 7.05], [7.39, 6.08, 3.99], [7.38, 0.45, 6.5], [12.64, 9.32, 8.57], [1.73, 11.15, 11.55], [9.45, 12.65, 12.22], [8.37, 11.54, 0.88], [14.28, 6.72, 15.23], [4.16, 8.42, 12.66], [3.31, 8.14, 0.13], [9.21, 7.26, 7.88], [10.14, 3.56, 5.99], [4.19, 4.57, 1.3], [10.36, 4.11, 10.09], [3.21, 5.45, 12.98], [11.11, 8.44, 1.06], [11.18, 0.45, 8.03], [6.63, 2.72, 12.03], [2.29, 5.72, 6.14], [4.5, 12.72, 5.88], [5.32, 10.62, 2.47], [14.03, 6.72, 3.92], [10.66, 5.01, 13.78], [15.17, 9.39, 5.78], [6.63, 4.36, 8.05], [12.66, 1.34, 0.29], [8.1, 8.84, 4.28], [7.64, 6.49, 11.54], [9.26, 1.81, 11.97], [4.15, 1.1, 8.58], [13.54, 4.7, 13.52], [2.21, 12.05, 14.1], [13.9, 15.04, 6.32], [8.55, 1.71, 4.17], [12.63, 12.07, 15.21], [1.54, 12.88, 8.17]]}}, "density": {"method": "The volume that VASP's r²SCAN+rVV10 gave after the learned potential's quench.", "known_error": "It was about 4% under the measured density in 32 chalcogenide glasses and films.", "g_per_cm3": 5.53}, "thermal_conductivity": {"method": "Calculated by the harmonic theory of Allen and Feldman, in r²SCAN+rVV10 without spin, by our plane-wave PAW DFT code. That relaxed the cell's atoms again at its volume, to 0.003 eV/Å, and found its force constants by perturbation theory, at 420 eV and Γ. They were interpolated to 4×4×4 wavevectors. The long-ranged forces of the Born charges are left out in this cell, where the filled and empty levels at that k-point, which may be a defect's, lie within 0.5 eV, and the levels there are smeared by 0.05 eV. A mode's diffusivity sums its couplings to the others by the heat flux, and we gave that sum's delta function a Gaussian's standard deviation of 0.27 meV, which is four spacings of the lower half of the modes. The modes have Bose–Einstein statistics, and the structure is frozen at every temperature. Anharmonicity, the long free paths of sound waves, any electrons' heat and a film's interfaces are left out.", "known_error": "It usually reads low, and it failed its check on changes. For about 35 chalcogenide glasses and films at room temperature, it gave a median of about 0.75 of the measured value, and 0.6 to 1.15 for eight in ten. Most bulk selenides read about 0.7, as did Ge₂Sb₂Te₅, the best-measured film, while one laboratory's films and two Te-rich glasses mostly read high. It followed the changes among bulk Ge–Ga–Se glasses, but among like tellurides it did worse than assuming none. Other temperatures are unchecked, and many such glasses soften or crystallise below 600 K.", "at_300_k_w_per_m_k": 0.126, "along_x_y_and_z_at_300_k_w_per_m_k": [0.133, 0.119, 0.126], "by_temperature_w_per_m_k": {"100 K": 0.12, "150 K": 0.124, "200 K": 0.125, "250 K": 0.126, "300 K": 0.126, "400 K": 0.127, "500 K": 0.127, "600 K": 0.127}}, "run_times": ["r²SCAN+rVV10 relaxation, perturbation theory and Allen–Feldman sums in our DFT code (102 atoms): 6,139 s on 16 vCPUs (AMD EPYC)."]}